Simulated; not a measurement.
{"formula": "Y3MgIn", "space_group": "Cmcm", "property": "Bader charges", "method": {"name": "r²SCAN, with Bader's analysis of the density", "program": "our DFT code", "known_error": "In our tests on over 100 crystals, our DFT code's and VASP's mean charges of an element differed by 0.01 e in the median, and by about 0.3 e at most, in perchlorates, where our DFT code's match a calculation with all the electrons."}, "notes": ["Sites are numbered by element in the order of the structure's list, and are given only where an element's atoms differ by 0.05 e or more.", "A Bader charge is not an oxidation state: in a salt it's usually smaller, and in an alloy it also counts how the atoms share the space.", "Our own script averages the atoms' charges, and gives any maximum of the density on a bond between two like atoms of a non-metal or metalloid to those atoms.", "Electrons between the atoms, as in an electride, count as an atom's unless the density has a maximum there.", "The remaining notes are on the crystal's structure and ground state.", "r²SCAN can give a metal moments that are too large, or that the real one lacks, and can choose the wrong order."], "caution": "The crystal's structure or ground state is in some doubt; see the notes after the results.", "structure": {"cell": {"a": 5.299, "b": 20.106, "c": 5.3}, "sites": [["Y", "4c", 0, 0.0592, 0.25], ["Y", "4c", 0, 0.2503, 0.25], ["Y", "4c", 0, 0.4409, 0.25], ["Mg", "4c", 0, 0.8463, 0.25], ["In", "4c", 0, 0.6556, 0.25]], "relaxed_in": "r²SCAN", "starting_structure": "a calculated one from the Alexandria database"}, "values": {"mean_charges_e": {"Y": 0.99, "Mg": -0.3, "In": -2.38}, "charges_of_unlike_sites_e": {"Y1": 0.88, "Y2": 1.25, "Y3": 0.82}, "mean_basin_volumes_Å3": {"Y": 23.3, "Mg": 24.4, "In": 44.3}, "electrons_outside_the_atoms_per_formula_unit": 0.28}, "ground_state": {"method": "r²SCAN", "program": "our DFT code", "energy_above_hull_meV_per_atom": 10, "magnetic_order": "ferromagnetic", "kind_of_order_is_decided_in_this_method": false}, "notes_on_the_results": {"notes": ["The density has maxima away from the nuclei, whose 0.28 electrons per formula unit belong to no atom.", "The remaining notes are on the crystal's structure and ground state.", "The magnetic order is undecided, since the lowest states are too close to rank with confidence."]}, "run_times": {"this_property": ["Our DFT code, r²SCAN single point with Bader charges (10 atoms, 336 k-points, spin-polarised): 46 s on 16 vCPUs (AMD EPYC)."]}}